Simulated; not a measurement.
{"formula": "AgMnSnS4", "space_group": "Imma", "property": "surface energy and band edges", "of": {"face": "(1 1 0)", "terminations": ["half a plane of Ag, with S at 1.11 Å beneath it as cut", "half a plane of Ag, with S at 1.11 Å beneath it as cut"]}, "method": {"name": "r²SCAN on a slab, with HSE06 for the band edges that are marked so", "program": "dft", "known_error": "Magnets with a gap are untested, and on ten faces of other crystals ionisation energies were on average 0.8 eV too low in r²SCAN and 0.4 eV off in HSE06, and up to 1.7 and 1.1 too low."}, "notes": ["The slab was started in the crystal's magnetic order, and no other was tried at the face.", "The band edges given are the crystal's own.", "The surface stress is rough: in our test on one face of a metal, it went from 0.8 to 1.9 N/m with the mesh and the thickness.", "The moments are sizes, for each element's outermost atoms, however deep those lie. Each is within a sphere whose radius is about 0.4 of its atom's shortest bond, so a change in that bond at the face changes the value by that alone.", "The cut leaves half of one plane on each side, and a face that ends in a whole plane can have very different values.", "The cut breaks 3.5 Ag–S (2.47 to 2.52 Å), 3.5 Mn–S (2.41 Å) and 3.5 Sn–S (2.54 Å) bonds per nm², for the two new faces together.", "The slab's two sides end in the same planes, but their atoms may lie differently, so its energy and stress are their means, and any pair of numbers has one for each.", "The slab's atoms weren't shaken in DFT, so any distortion that orders the orbitals at the face may have been missed. In our tests with a U on six faces whose ions have a choice of orbitals, shaking lowered two surface energies, by 12 and 23%.", "The slab is bare and stoichiometric. A learned potential (PET-OMat) chose its cut and starting positions, from which r²SCAN relaxed it, with its middle held. A reconstruction may have been missed.", "The values leave out spin–orbit coupling.", "The remaining notes are on the crystal's structure and ground state.", "r²SCAN can choose the wrong magnetic order, or give one to a crystal that really has none."], "caution": "Some of these results are doubtful; see the notes after them.", "values": {"mean_surface_energy_J_per_m2": 0.45, "ionisation_energy_eV": [5.77, 5.53], "electron_affinity_eV": [5.58, 5.34], "ionisation_energy_hse06_eV": [6.33, 6.05], "electron_affinity_hse06_eV": [5.61, 5.33], "work_function_eV": [5.77, 5.53], "mean_tensile_surface_stress_averaged_over_directions_N_per_m": 1.6, "outer_atoms_move_out_from_slab_middle_A": [{"Ag": -1.05}, {"Ag": -0.83}], "moment_within_spheres_of_topmost_atoms_μB": [{"Mn": 3.71}, {"Mn": 3.72}], "their_moment_within_spheres_in_the_crystal_μB": [{"Mn": 3.72}, {"Mn": 3.72}]}, "structure": {"cell": {"a": 7.153, "b": 7.399, "c": 11.099}, "sites": [["Ag", "4e", 0, 0.25, 0.6473], ["Mn", "4c", 0.25, 0.25, 0.25], ["Sn", "4a", 0, 0, 0], ["S", "8h", 0, 0.0335, 0.2354], ["S", "8i", 0.244, 0.25, 0.0084]], "relaxed_in": "r²SCAN", "starting_structure": "a calculated one from the Alexandria database", "slab": {"atoms": 84, "thickness_A": 15.4, "surface_cell": {"a": 7.57, "b": 15.14, "gamma": 85.7}}}, "ground_state": {"method": "r²SCAN", "program": "dft", "energy_above_hull_meV_per_atom": 0, "magnetic_order": "antiferromagnetic"}, "notes_on_the_results": {"notes": ["Relaxing moves Ag atoms by up to 1.3 Å, so the values are of a face that has rearranged, and may no longer end as it was cut.", "The slab has next to no gap. That may be because its faces have states of their own or charge passes between them, but also because its d or f electrons have filled other orbitals than in the crystal, so all its values are doubtful.", "HSE06 was run on a mesh that is coarse for a slab with no gap, so its band edges are less sure.", "The surface stress isn't converged with thickness: a thinner slab gives 1.8 N/m.", "Another cut of this face, which the learned potential puts about as low or lower, wasn't calculated to the end or failed a check.", "The remaining notes are on the crystal's structure and ground state.", "Calculated moments can open a gap as narrow as this crystal's in one that is really a metal, as r²SCAN's do in TaSe₂, though a real gap may also be wider."]}, "run_times": {"this_property": ["The learned potential PET-OMat, first guess at the structure, which DFT may not use (14 atoms): 11 s on 4 vCPUs (AMD EPYC).", "The learned potential PET-OMat, screening and relaxations of candidate slabs, 3 runs (at most 96 atoms): from 86 s (1 face) to 6.8 min (12 faces) on 16 vCPUs (AMD EPYC), summing to 9.8 min.", "r²SCAN single point, 31 runs (spin-polarised): from 17 s (14 atoms, 96 k-points) to 12 min (84 atoms, 32 k-points, cell with vacuum) on 16 vCPUs, summing to 78 min.", "r²SCAN relaxation in a fixed cell, 9 runs (spin-polarised, cell with vacuum): from 59 s (28 atoms, 12 k-points, 7 steps) to 6.1 min (42 atoms, 30 k-points, 7 steps) on 16 vCPUs (Intel Xeon), summing to 29 min.", "r²SCAN single point with band energies, 5 runs (spin-polarised): from 6 s (14 atoms, 4×4×4 k-mesh, bands at 1 k-point) to 8.1 min (42 atoms, 64 k-points, bands at 20 k-points, cell with vacuum) on 16 vCPUs, summing to 20 min.", "r²SCAN single point with band energies (14 atoms, 3×3×3 k-mesh, bands at 1 k-point, spin-polarised): 16 s on 4 vCPUs (Intel Xeon).", "HSE06 single point with band energies, 2 runs (14 atoms, 3×3×3 k-mesh, spin-polarised): 42 s (bands at 3 k-points) and 55 s (bands at 4 k-points) on 16 vCPUs (Intel Xeon).", "PBEsol+U single point, 2 runs (14 atoms, 2×2×2 k-mesh, spin-polarised): 7 s each on 4 vCPUs (AMD EPYC).", "PBEsol+U search for the lowest filling of the orbitals (14 atoms, 2×2×2 k-mesh, spin-polarised, light settings): 9 s on 4 vCPUs (AMD EPYC).", "HSE06 single point with band energies, 2 runs (14 atoms, 3×3×3 k-mesh, spin-polarised): 42 s (bands at 7 k-points) and 42 s (bands at 8 k-points) on 16 vCPUs (AMD EPYC).", "HSE06 single point, 4 runs (spin-polarised, cell with vacuum): from 2.8 min (28 atoms, 9 k-points) to 16 min (56 atoms, 6 k-points) on 16 vCPUs, summing to 32 min.", "Together these used 46 vCPU-hours.", "These runs were for 6 cuts of its faces together."]}}